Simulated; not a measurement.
{"formula": "Ba2CeMnS5", "space_group": "Cmc2_1", "property": "effective masses", "method": {"name": "r²SCAN+rVV10 without spin–orbit coupling or phonons, as the bare bands' conductivity masses, averaged over each edge's carriers at 300 K", "program": "The DFT code and BoltzTraP2 26.3.1"}, "notes": ["A carrier's mass is the harmonic mean over directions.", "The distance to the next band is the least at one k-point, among the states within 0.1 eV of the edge.", "The moments are held in their order, which a real crystal may have lost at 300 K. Another order, even of nearly the same energy, can halve or double a heavy mass.", "Values are capped at 50 mₑ. A heavier mass is only rough, and the interpolation's noise can make it far too light.", "The remaining notes are on the crystal's structure and ground state.", "r²SCAN leaves the 4f electron of trivalent Ce at the Fermi level, which can make an insulator a metal. A partly filled 4f shell has several states in r²SCAN, and a calculation can end in one that is up to 0.1 eV per atom above the lowest.", "Without a U, the gap in r²SCAN+rVV10 of a compound with moments on an open d shell can be several times too narrow.", "r²SCAN+rVV10 can choose the wrong magnetic order, or give one to a crystal that really has none."], "caution": "Some of these results are doubtful; see the notes after them.", "values": {"electron_mass_mₑ": 28, "electron_masses_by_direction_mₑ": {"along a": 9.9, "along c": "over 50", "along b": "over 50"}, "electron_density_of_states_mass_mₑ": 27, "effective_density_of_conduction_states_at_300_K_per_cm3": 3.5e+21, "distance_to_the_next_conduction_band_of_its_spin_eV": 0.0, "hole_mass_mₑ": 3.3, "hole_masses_by_direction_mₑ": {"along c": 1.5, "along a": 4.1, "along b": "over 50"}, "hole_density_of_states_mass_mₑ": 5.1, "effective_density_of_valence_states_at_300_K_per_cm3": 2.9e+20, "distance_to_the_next_valence_band_of_its_spin_eV": 0.0}, "structure": {"cell": {"a": 4.199, "b": 17.724, "c": 12.721}, "sites": [["Ba", "4a", 0, 0.1096, 0], ["Ba", "4a", 0, 0.1249, 0.366], ["Ce", "4a", 0, 0.2037, 0.667], ["Mn", "4a", 0, 0.447, 0.2472], ["S", "4a", 0, 0.049, 0.6552], ["S", "4a", 0, 0.2916, 0.0274], ["S", "4a", 0, 0.313, 0.3101], ["S", "4a", 0, 0.3523, 0.6807], ["S", "4a", 0, 0.4971, 0.912]], "relaxed_in": "r²SCAN+rVV10", "starting_structure": "a calculated one from the Alexandria database"}, "ground_state": {"method": "r²SCAN+rVV10", "program": "dft", "energy_above_hull_meV_per_atom": 22, "magnetic_order": "antiferromagnetic"}, "notes_on_the_results": {"notes": ["Electrons: 9.91 mₑ along a, 150 along c and over 4100 along b, with a harmonic mean of 27.8. Their density-of-states mass, with all bands and valleys, is 27.1 mₑ. Two bands of one spin meet at the edge, to within 5 meV.", "Holes: 1.53 mₑ along c, 4.09 along a and 110 along b, with a harmonic mean of 3.31. Their density-of-states mass, with all bands and valleys, is 5.07 mₑ. At the edge's own wavevector, the next band of its spin lies 0.26 eV lower. Among the states within 0.1 eV of the edge, that vertical distance falls to zero.", "The gap of these bands, 0.55 eV, is well under HSE06's, 1.52, so their edges may be other states than the real ones, or have other shapes.", "The real crystal may be a metal, without these band edges.", "The conduction band may be cerium's 4f, which r²SCAN misplaces.", "The magnetic cell is twice as large as the crystal's primitive cell. That folds the bands, so the next band can be the same one, brought from another wavevector.", "The remaining notes are on the crystal's structure and ground state.", "Its Ce comes out tetravalent, with no moment, which is doubtful in a compound without N, O, F or Cl: in our tests Ce was trivalent in all 30 such compounds that had a gap and a measured structure, though most of their formulas ask for that. So the real crystal, if it exists, may have moments on Ce, and then a narrower gap or none, whatever the method's usual error."], "on_the_method": {"known_error": "We have no test on magnets or on bands as narrow as its electrons' and holes', whose masses depend strongly on the functional, and whose real carriers often hop as small polarons."}}, "run_times": {"this_property": ["r²SCAN+rVV10 single point with band energies, 9 runs (36 atoms, 48 k-points, spin-polarised): from 49 s (bands at 1 k-point) to 9.2 min (bands at 160 k-points) on 16 vCPUs (Intel Xeon), summing to 48 min.", "BoltzTraP2, band interpolation and Boltzmann transport (36 atoms, 64 bands, 415 irreducible k-points): 14 s on 4 vCPUs (AMD EPYC).", "Together these used 13 vCPU-hours."]}}